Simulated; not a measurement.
{"formula": "Fr2PtI6", "space_group": "Fm-3m", "property": "electric field gradients and quadrupole couplings", "method": {"name": "r²SCAN+rVV10", "program": "dft", "known_error": "In our tests on 74 crystals, 83 quadrupole couplings of various elements lay typically 10% from the measured ones, and within 25% four times in five, though small ones can be far off."}, "notes": ["The gradients are for atoms at rest. Vzz is the tensor's principal value of largest size. A coupling is the size of eQVzz/h, for the isotope's tabulated quadrupole moment Q (Stone, IAEA, INDC(NDS)-0833, 2021).", "Spin–orbit coupling is left out, which can move the gradients at and beside Pt and I. In our tests it moved some heavy elements' by next to nothing, and Bi's in Bi₂Se₃ by over half.", "The remaining notes are on the crystal's structure and ground state.", "Nearly all the compounds of Fr from which the hull is built are copies of like elements' compounds, so a missing competing phase is likelier than usual.", "With spin–orbit coupling a gap in r²SCAN+rVV10 is usually too narrow, so it needn't be nearer the real one than the gap without."], "caution": "The crystal's structure or ground state is in some doubt; see the notes after the results.", "values": {"sites": {"Fr": {"Vzz_1e21_V_per_m2": 0.0}, "Pt": {"Vzz_1e21_V_per_m2": 0.0}, "I": {"Vzz_1e21_V_per_m2": 82.6, "asymmetry": 0.0, "Vzz_axis": "along ⟨100⟩ (towards a neighbouring Pt)", "isotope": "127I", "quadrupole_coupling_size_MHz": 1375, "highest_NQR_line_MHz": 412}}}, "structure": {"cell": {"a": 11.431}, "sites": [["Fr", "8c", 0.25, 0.25, 0.25], ["Pt", "4a", 0, 0, 0], ["I", "24e", 0.236, 0, 0]], "relaxed_in": "r²SCAN+rVV10", "starting_structure": "a guess, made by putting other elements into another crystal's structure, with its cell estimated from like compounds, by learned potentials and a fit to DFT's volumes"}, "ground_state": {"method": "r²SCAN+rVV10", "program": "dft", "energy_above_hull_meV_per_atom": 0, "magnetic_order": "none"}, "notes_on_the_results": {"notes": ["Among the atoms of I, Vzz lies along 3 different directions.", "By Löwdin's projections, I's p orbital along the axis of Vzz holds 1.43 electrons, and the two across it 1.95 each on average. These counts move charge from anions to cations, so they compare only between sites with like neighbours, and to about 0.03 electron. In our tests such counts followed large changes of a gradient, but not always those of about 10%.", "The remaining notes are on the crystal's structure and ground state.", "In our tests on compounds of Rh, Ir, Pd, Pt or Au with oxygen or a halogen, so narrow a gap in r²SCAN+rVV10 was typically 45 to 65% narrower than HSE06's, which may itself be too wide."]}, "run_times": {"this_property": ["r²SCAN+rVV10 single point with electric field gradients (9 atoms, 5×5×5 k-mesh): 39 s on 4 vCPUs (Intel Xeon).", "r²SCAN+rVV10 single point (9 atoms, 5×5×5 k-mesh): 62 s on 4 vCPUs (Intel Xeon).", "Together these used 6.7 vCPU-minutes."]}}